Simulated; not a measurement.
{"formula": "Ba4P2I", "space_group": "R-3m", "property": "Bader charges", "method": {"name": "r²SCAN+rVV10, with Bader's analysis of the density", "program": "our DFT code", "known_error": "In our tests on over 100 crystals, our DFT code's and VASP's mean charges of an element differed by 0.01 e in the median, and by about 0.3 e at most, in perchlorates, where our DFT code's match a calculation with all the electrons."}, "notes": ["Sites are numbered by element in the order of the structure's list, and are given only where an element's atoms differ by 0.05 e or more.", "A Bader charge is not an oxidation state: in a salt it's usually smaller, and in an alloy it also counts how the atoms share the space.", "Our own script averages the atoms' charges, and gives any maximum of the density on a bond between two like atoms of a non-metal or metalloid to those atoms.", "Electrons between the atoms, as in an electride, count as an atom's unless the density has a maximum there.", "The values leave out spin–orbit coupling."], "structure": {"cell": {"a": 4.68, "c": 49.299}, "sites": [["Ba", "6c", 0, 0, 0.1187], ["Ba", "6c", 0, 0, 0.2829], ["P", "6c", 0, 0, 0.4178], ["I", "3a", 0, 0, 0]], "relaxed_in": "r²SCAN+rVV10", "starting_structure": "a calculated one from the Alexandria database"}, "values": {"mean_charges_e": {"Ba": 1.16, "P": -1.91, "I": -0.82}, "charges_of_unlike_sites_e": {"Ba1": 0.97, "Ba2": 1.35}, "mean_basin_volumes_Å3": {"Ba": 41.9, "P": 45.0, "I": 54.2}}, "ground_state": {"method": "r²SCAN+rVV10", "program": "our DFT code", "energy_above_hull_meV_per_atom": 24, "magnetic_order": "none"}, "run_times": {"this_property": ["Our DFT code, r²SCAN+rVV10 single point with Bader charges (7 atoms, 289 k-points): 17 s on 4 vCPUs (AMD EPYC)."]}}